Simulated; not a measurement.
{"subject": "A step of wet etching: the Si–Ge bond of Si(OH)₃–Ge(SiH₃)₃, attacked in water by HF, with 3 further water molecules", "context": "The cluster is a free molecule that stands for one site of SiGe, with no lattice to hold it. The etchant is met in dilute HF. Clusters and etchants are crossed systematically, so this needn't be a workable etch, and one step's rate isn't a film's etch rate.", "cluster_smiles": "O[Si:1](O)(O)[Ge:2]([SiH3])([SiH3])[SiH3]", "etchant_smiles": "[FH:3]", "numbered_atoms": "1 is the centre, 2 leaves it, and 3 or an atom like it attacks. Protons on N, O, S and halogens are free to move, so the names are of the starting forms.", "total_charge": 0, "method": {"search": "A learned potential (OrbMol-v2), with a correction for the solvent that we fitted to DFT, searched at random for the complexes, intermediates and saddles, with protons passing directly or by way of the other molecules. It kept only paths on which the named etchant breaks the named bond, though a water may bind the centre too, and which leave the cluster's other bonds whole. So an attack by another of the molecules, on another bond or on a capping group may be faster. Most of that search ran on a quicker network that we taught to copy the potential, which then refined the lowest. All structures are closed shells, so no path by way of radicals, or of the solid's own electrons and holes, was searched.", "structures_and_vibrations": "B3LYP-D4 in PySCF, in a C-PCM continuum of water with SMD's radii (but at least 2 Å for metals), then converged the lowest candidates, followed each saddle downhill to both its ends by relaxations in short steps, and gave the vibrations, by differences of its forces. Its basis is def2-SVP on H to F, and def2-TZVP on heavier atoms without the main groups' f functions, with diffuse functions on N, chalcogens and halogens. Every structure, vibration and energy here is from DFT or beyond. ", "energies": "Final energies are single points by PySCF, in the def2-TZVPD basis with density fitting, in SMD's continuum of water at 25 °C, with SMD18's radii for Br and I and at least 2 Å for each metal. Elements past Kr have def2's scalar-relativistic core potentials, and there is no other relativity, no spin–orbit coupling and no counterpoise correction. The second continuum is C-PCM, with 1.2 times the van der Waals radii (1.32 Å for H, and at least 2.4 Å for metals) and no surface tensions. The values in a vacuum are on the same structures. There most ions with two or more negative charges don't bind their last electrons, which only the basis holds in. CCSD(T) is a composite estimate of its basis limit in a vacuum, with ωB97M-V's solvation energy added: Hartree–Fock in quadruple zeta, MP2's correlation extrapolated from triple and quadruple zeta (both by PySCF), and Psi4's DLPNO-CCSD(T) less its local MP2 in triple zeta, with its normal cut-offs, but for a tight one on pairs and looser ones on triples. The bases are jun-cc-pV(n+d)Z for H, B to F and Al to Cl, cc-pwCVnZ for the d block, and aug-cc-pwCVnZ less its highest diffuse shell for the heavier p block, with core potentials from Cu on. The d block's outer cores and the heavier p block's d shells are correlated, and other cores are frozen. On 14 small reactions of ours, the local approximation was 0.014 eV (0.6% of their mean size) from canonical CCSD(T) on average, and at most 0.04 eV (3%), and bound every complex a little too weakly.", "charges_and_bond_orders": "Charges, Wiberg's bond orders (both in intrinsic atomic orbitals) and frontier levels are ωB97M-V's in SMD. Atoms are numbered by their lines in that point's own structure, and angles are in degrees.", "free_energies": "A free energy adds to each method's energy the zero-point and thermal terms of a rigid rotor and harmonic oscillator, with Grimme's free-rotor entropy for soft modes, at 1 mol/L. Each state is the lowest arrangement that was found for it, with no symmetry number or entropy of conformers, so values are for one bond. Changes of conformer and of hydrogen bonds, the moves of protons away from an intermediate's centre or within the reactants' and products' complexes, and a metal's uptake of water are all taken to be fast.", "barriers_and_rates": "The barrier is the largest rise in free energy along the path, from the separate reactants, their complex, or any intermediate that is reached before that rise's top. B3LYP-D4, with estimated thermal terms, judges which minima off the path are so reached. But where such a minimum seemed deep enough to raise the barrier, and its way in lay within about 30 kJ/mol of that top, ωB97M-V at 25 °C settles it for all methods. Every method's barrier is along the path that is lowest by ωB97M-V, which needn't be its own lowest. Rates are Eyring's, with no tunnelling or recrossing. The continuum is that of pure water at 25 °C at every temperature, which is a rough stand-in for a hot or concentrated bath, and its own entropy is counted in the energy. Bringing molecules together costs a gas's entropy here, so a barrier from the separate reactants probably grows too fast with temperature, by roughly 15 kJ/mol in 100 K, and these rates give no reliable activation energy."}, "known_errors": "These calculations missed their check against measurements, in every method. On 31 measured rates of molecules in water, ωB97M-V's barriers are 13 kJ/mol (17%) off on average, which is over a hundredfold in rate. It orders 49 of 53 clearly different pairs of molecules' rates rightly, but its differences are about as far off as the measured ones are large. Against 19 etch rates of Si, Ge and their compounds, each taken as one site's barrier, it's 27 kJ/mol (30%) off, and orders only 16 of 21 clear pairs rightly, so it doesn't predict selectivities. Its 22 activation energies are 30 kJ/mol (51%) too low on average. No molecule tested an oxidation, fluoride's attack on Si, or any bond of Si or Ge but Si–O, and nothing tested HfO₂, ZrO₂, a low-k film or any III–V compound but AlN. For bonds of Ge, ωB97M-V rightly makes SiGe slower than Si in TMAH, but with a barrier 40 kJ/mol (46%) too high. That of Ge in H₂O₂ is 57 (83%) too high, which wrongly makes it slower than Si there, though it really etches far faster. In our own tests, three new searches in place of the one, with an earlier and less thorough way of following them up, moved 102 barriers by 4 kJ/mol (6%) on average, 13 of them by over 10, and by at most 26. Converging and vibrating the structures again in a triple-zeta basis on every atom moved 21 smaller cases' barriers by 1.2 kJ/mol (1.4%) on average, and by at most 4. The forces leave out the grid's response. Adding it, on a finer grid, moved 34 structures' free energies by 0.3 kJ/mol on average (0.4% of a typical barrier), and by at most 3.", "separate_reactants": {"about": "The zero of every level is the cluster alone at 1 mol/L, and the etchant together with its waters at 1 mol/L, each in the continuum.", "cluster": {"centre": "Si2", "centre's_charge": 1.62, "centre's_neighbours": [{"atoms": "Si2–Ge5", "group": "Ge(Si)(Si)(Si), which leaves", "length_ang": 2.378, "bond_order": 0.87, "charge": -0.4}, {"atoms": "Si2–O1", "group": "OH", "length_ang": 1.648, "bond_order": 0.77, "charge": -0.91, "hydrogen_bonds_accepted": 0, "angle_from_the_leaving_atom": 105}, {"atoms": "Si2–O3", "group": "OH", "length_ang": 1.648, "bond_order": 0.75, "charge": -0.91, "hydrogen_bonds_accepted": 0, "angle_from_the_leaving_atom": 114}, {"atoms": "Si2–O4", "group": "OH", "length_ang": 1.648, "bond_order": 0.75, "charge": -0.91, "hydrogen_bonds_accepted": 0, "angle_from_the_leaving_atom": 114}], "highest_filled_eV": -9.529, "lowest_empty_eV": 0.703, "imaginary_modes_counted_as_real_per_cm": ["34i"]}, "etchant_with_its_waters": {"molecules": "HF + 3 H₂O", "highest_filled_eV": -11.694}}, "mechanism": "associative: the centre takes a new group, and the bond breaks afterwards", "lowest_path_found": [{"point": "the reactants' complex", "molecules": "GeSi₄H₁₂O₃ + HF + 3 H₂O", "free_energy_at_25_C_kJ_per_mol": {"ωB97M-V": 20.0, "PBE0-D3(BJ)": 14.5, "r²SCAN-D4": 14.9, "LC-ωPBE-D3(BJ)": 20.8, "ωB97M-V in C-PCM": 25.7}, "energy_without_thermal_terms_by_ωB97M-V_kJ_per_mol": -45.8, "centre": "Si2", "centre's_charge": 1.63, "centre's_neighbours": [{"atoms": "Si2–Ge5", "group": "Ge(Si)(Si)(Si), which leaves", "length_ang": 2.387, "bond_order": 0.83, "charge": -0.42}, {"atoms": "Si2–O1", "group": "OH", "length_ang": 1.638, "bond_order": 0.77, "charge": -0.92, "hydrogen_bonds_accepted": 0, "angle_from_the_leaving_atom": 112}, {"atoms": "Si2–O3", "group": "OH", "length_ang": 1.654, "bond_order": 0.72, "charge": -0.9, "hydrogen_bonds_accepted": 1, "angle_from_the_leaving_atom": 110}, {"atoms": "Si2–O4", "group": "OH", "length_ang": 1.639, "bond_order": 0.77, "charge": -0.92, "hydrogen_bonds_accepted": 0, "angle_from_the_leaving_atom": 111}]}, {"point": "saddle 1", "what": "Between the two ends of its descents, Si2–F9 forms.", "unstable_mode_per_cm": "165i", "that_mode_mostly_changes": ["Si2–F9"], "free_energy_at_25_C_kJ_per_mol": {"ωB97M-V": 54.1, "PBE0-D3(BJ)": 56.8, "r²SCAN-D4": 51.1, "LC-ωPBE-D3(BJ)": 57.6, "ωB97M-V in C-PCM": 65.5}, "energy_without_thermal_terms_by_ωB97M-V_kJ_per_mol": -12.2, "centre": "Si2", "centre's_charge": 1.61, "centre's_neighbours": [{"atoms": "Si2–Ge5", "group": "Ge(Si)(Si)(Si), which leaves", "length_ang": 2.382, "bond_order": 0.84, "charge": -0.37}, {"atoms": "Si2–O1", "group": "OH", "length_ang": 1.695, "bond_order": 0.66, "charge": -0.94, "hydrogen_bonds_accepted": 0, "angle_from_the_leaving_atom": 103}, {"atoms": "Si2–O3", "group": "OH", "length_ang": 1.661, "bond_order": 0.74, "charge": -0.91, "hydrogen_bonds_accepted": 0, "angle_from_the_leaving_atom": 118}, {"atoms": "Si2–O4", "group": "OH", "length_ang": 1.676, "bond_order": 0.69, "charge": -0.87, "hydrogen_bonds_accepted": 1, "angle_from_the_leaving_atom": 117}, {"atoms": "Si2–F9", "group": "F", "length_ang": 2.209, "bond_order": 0.2, "charge": -0.64, "hydrogen_bonds_accepted": 1, "angle_from_the_leaving_atom": 81}]}, {"point": "intermediate 1", "what": "an adduct", "molecules": "GeSi₄H₁₂O₃F⁻ + H₃O⁺ + 2 H₂O", "free_energy_at_25_C_kJ_per_mol": {"ωB97M-V": 39.8, "PBE0-D3(BJ)": 39.1, "r²SCAN-D4": 30.5, "LC-ωPBE-D3(BJ)": 43.6, "ωB97M-V in C-PCM": 43.1}, "energy_without_thermal_terms_by_ωB97M-V_kJ_per_mol": -34.6, "centre": "Si2", "centre's_charge": 1.63, "centre's_neighbours": [{"atoms": "Si2–Ge5", "group": "Ge(Si)(Si)(Si), which leaves", "length_ang": 2.41, "bond_order": 0.81, "charge": -0.38}, {"atoms": "Si2–O1", "group": "OH", "length_ang": 1.793, "bond_order": 0.51, "charge": -0.84, "hydrogen_bonds_accepted": 1, "angle_from_the_leaving_atom": 92}, {"atoms": "Si2–O3", "group": "OH", "length_ang": 1.69, "bond_order": 0.69, "charge": -0.87, "hydrogen_bonds_accepted": 1, "angle_from_the_leaving_atom": 122}, {"atoms": "Si2–O4", "group": "OH", "length_ang": 1.696, "bond_order": 0.68, "charge": -0.87, "hydrogen_bonds_accepted": 1, "angle_from_the_leaving_atom": 120}, {"atoms": "Si2–F9", "group": "F", "length_ang": 1.753, "bond_order": 0.46, "charge": -0.66, "hydrogen_bonds_accepted": 0, "angle_from_the_leaving_atom": 89}]}, {"point": "saddle 2", "what": "Between the two ends of its descents, Si2–Ge5 breaks.", "unstable_mode_per_cm": "40i", "that_mode_mostly_changes": ["Si2–Ge5"], "free_energy_at_25_C_kJ_per_mol": {"ωB97M-V": 43.6, "PBE0-D3(BJ)": 40.1, "r²SCAN-D4": 32.1, "LC-ωPBE-D3(BJ)": 57.9, "ωB97M-V in C-PCM": 53.4}, "energy_without_thermal_terms_by_ωB97M-V_kJ_per_mol": -21.8, "centre": "Si2", "centre's_charge": 1.84, "centre's_neighbours": [{"atoms": "Si2–Ge5", "group": "Ge(Si)(Si)(Si), which leaves", "length_ang": 2.876, "bond_order": 0.4, "charge": -0.57}, {"atoms": "Si2–O1", "group": "OH", "length_ang": 1.669, "bond_order": 0.69, "charge": -0.86, "hydrogen_bonds_accepted": 1, "angle_from_the_leaving_atom": 87}, {"atoms": "Si2–O3", "group": "OH", "length_ang": 1.655, "bond_order": 0.74, "charge": -0.9, "hydrogen_bonds_accepted": 0, "angle_from_the_leaving_atom": 87}, {"atoms": "Si2–O4", "group": "OH", "length_ang": 1.669, "bond_order": 0.69, "charge": -0.86, "hydrogen_bonds_accepted": 1, "angle_from_the_leaving_atom": 87}, {"atoms": "Si2–F9", "group": "F", "length_ang": 1.655, "bond_order": 0.54, "charge": -0.63, "hydrogen_bonds_accepted": 0, "angle_from_the_leaving_atom": 179}]}, {"point": "intermediate 2", "what": "an intermediate with the bond broken and a new group on the centre", "molecules": "SiH₃O₃F + GeSi₃H₉⁻ + H₃O⁺ + 2 H₂O", "free_energy_at_25_C_kJ_per_mol": {"ωB97M-V": 15.3, "PBE0-D3(BJ)": 14.2, "r²SCAN-D4": 5.5, "LC-ωPBE-D3(BJ)": 36.4, "ωB97M-V in C-PCM": 29.7}, "energy_without_thermal_terms_by_ωB97M-V_kJ_per_mol": -47.9, "centre": "Si2", "centre's_charge": 2.0, "centre's_neighbours": [{"atoms": "Si2–Ge5", "group": "Ge(Si)(Si)(Si), which leaves", "length_ang": 4.112, "bond_order": 0, "charge": -0.63}, {"atoms": "Si2–O1", "group": "OH", "length_ang": 1.625, "bond_order": 0.77, "charge": -0.91, "hydrogen_bonds_accepted": 0, "angle_from_the_leaving_atom": 93}, {"atoms": "Si2–O3", "group": "OH", "length_ang": 1.632, "bond_order": 0.74, "charge": -0.88, "hydrogen_bonds_accepted": 1, "angle_from_the_leaving_atom": 52}, {"atoms": "Si2–O4", "group": "OH", "length_ang": 1.611, "bond_order": 0.8, "charge": -0.92, "hydrogen_bonds_accepted": 0, "angle_from_the_leaving_atom": 80}, {"atoms": "Si2–F9", "group": "F", "length_ang": 1.606, "bond_order": 0.62, "charge": -0.59, "hydrogen_bonds_accepted": 0, "angle_from_the_leaving_atom": 155}], "imaginary_modes_counted_as_real_per_cm": ["28i"]}, {"point": "saddle 3", "what": "Between the two ends of its descents, H30 moves from O12 to Ge5.", "unstable_mode_per_cm": "944i", "that_mode_mostly_changes": ["O12–H30", "Ge5–H30"], "free_energy_at_25_C_kJ_per_mol": {"ωB97M-V": 16.7, "PBE0-D3(BJ)": 14.8, "r²SCAN-D4": 1.9, "LC-ωPBE-D3(BJ)": 32.4, "ωB97M-V in C-PCM": 26.2}, "energy_without_thermal_terms_by_ωB97M-V_kJ_per_mol": -35.2, "centre": "Si2", "centre's_charge": 2.0, "centre's_neighbours": [{"atoms": "Si2–Ge5", "group": "Ge(Si)(Si)(Si), which leaves", "length_ang": 4.525, "bond_order": 0, "charge": -0.47}, {"atoms": "Si2–O1", "group": "OH", "length_ang": 1.61, "bond_order": 0.8, "charge": -0.93, "hydrogen_bonds_accepted": 0, "angle_from_the_leaving_atom": 76}, {"atoms": "Si2–O3", "group": "OH", "length_ang": 1.625, "bond_order": 0.75, "charge": -0.9, "hydrogen_bonds_accepted": 1, "angle_from_the_leaving_atom": 63}, {"atoms": "Si2–O4", "group": "OH", "length_ang": 1.627, "bond_order": 0.77, "charge": -0.91, "hydrogen_bonds_accepted": 0, "angle_from_the_leaving_atom": 82}, {"atoms": "Si2–F9", "group": "F", "length_ang": 1.611, "bond_order": 0.61, "charge": -0.59, "hydrogen_bonds_accepted": 0, "angle_from_the_leaving_atom": 172}], "other_changing_bonds": [{"atoms": "Ge5–H30", "length_ang": 1.89, "bond_order": 0.48}, {"atoms": "O12–H30", "length_ang": 1.218, "bond_order": 0.42}]}, {"point": "the products' complex", "molecules": "SiH₃O₃F + GeSi₃H₁₀ + 3 H₂O", "free_energy_at_25_C_kJ_per_mol": {"ωB97M-V": -90.2, "PBE0-D3(BJ)": -73.8, "r²SCAN-D4": -85.6, "LC-ωPBE-D3(BJ)": -79.2, "ωB97M-V in C-PCM": -80.1}, "energy_without_thermal_terms_by_ωB97M-V_kJ_per_mol": -142.9, "centre": "Si2", "centre's_charge": 1.99, "centre's_neighbours": [{"atoms": "Si2–Ge5", "group": "GeH(Si)(Si)(Si), which leaves", "length_ang": 4.605, "bond_order": 0, "charge": -0.13}, {"atoms": "Si2–O1", "group": "OH", "length_ang": 1.62, "bond_order": 0.78, "charge": -0.93, "hydrogen_bonds_accepted": 0}, {"atoms": "Si2–O3", "group": "OH", "length_ang": 1.619, "bond_order": 0.79, "charge": -0.95, "hydrogen_bonds_accepted": 0}, {"atoms": "Si2–O4", "group": "OH", "length_ang": 1.618, "bond_order": 0.79, "charge": -0.94, "hydrogen_bonds_accepted": 0}, {"atoms": "Si2–F9", "group": "F", "length_ang": 1.619, "bond_order": 0.6, "charge": -0.6, "hydrogen_bonds_accepted": 0}]}], "barrier": {"at_25_C_kJ_per_mol": {"ωB97M-V": 54.1, "PBE0-D3(BJ)": 56.8, "r²SCAN-D4": 51.1, "LC-ωPBE-D3(BJ)": 57.9, "ωB97M-V in C-PCM": 65.5}, "range_over_the_methods_kJ_per_mol": 14.4, "that_range_as_percent_of_ωB97M-V's_barrier": 27, "by_ωB97M-V_it_runs": "from the separate reactants to saddle 1", "its_parts_by_ωB97M-V_kJ_per_mol": {"energy_in_a_vacuum": -11.1, "the_continuum": -1.1, "zero_point_energy": 10.3, "thermal_enthalpy": -2.6, "minus_T_times_entropy": 58.6}, "the_same_rise_by_the_structures'_B3LYP-D4_kJ_per_mol": 63.1}, "rates": [{"celsius": 25, "barrier_by_ωB97M-V_kJ_per_mol": 54.1, "log10_of_the_rate_per_second_with_1_mol_per_L_of_etchant": {"ωB97M-V": 3.3, "PBE0-D3(BJ)": 2.8, "r²SCAN-D4": 3.8, "LC-ωPBE-D3(BJ)": 2.7, "ωB97M-V in C-PCM": 1.3}, "log10_of_the_dilute_rate_constant_from_the_separate_reactants_by_ωB97M-V_L_per_mol_s": 3.3}, {"celsius": 80, "barrier_by_ωB97M-V_kJ_per_mol": 65.0, "log10_of_the_rate_per_second_with_1_mol_per_L_of_etchant": {"ωB97M-V": 3.3, "PBE0-D3(BJ)": 2.9, "r²SCAN-D4": 3.7, "LC-ωPBE-D3(BJ)": 2.6, "ωB97M-V in C-PCM": 1.6}}], "net_reaction": {"about": "That bond's reaction with the neutral reagent, between separate molecules in the continuum with no explicit water, each at 1 mol/L but for water, which is pure. Against eight measured equilibria, ωB97M-V's net reactions are 28 kJ/mol (109%) too favourable for the four in which HF replaces a borate's OH, and 6 (47%) off on average for the rest. Against the NBS tables (Wagman et al., J. Phys. Chem. Ref. Data 11, Suppl. 2, 1982), ωB97M-V in SMD hydrates a lone HF 14 kJ/mol (43%) too weakly, and a water 4 kJ/mol (16%) too strongly, which by itself makes the side with HF too high.", "smiles": "F + O[Si](O)(O)[Ge]([SiH3])([SiH3])[SiH3] >> O[Si](O)(O)F + [SiH3][GeH]([SiH3])[SiH3]", "free_energy_at_25_C_kJ_per_mol": {"ωB97M-V": -133.4, "PBE0-D3(BJ)": -116.8, "r²SCAN-D4": -133.9, "LC-ωPBE-D3(BJ)": -120.8, "CCSD(T)": -132.8, "ωB97M-V in C-PCM": -135.0}, "energy_without_thermal_terms_by_ωB97M-V_kJ_per_mol": -118.1}, "other_saddles_or_held_points": {"about": "These are the structures' own B3LYP-D4 energies, with no thermal terms, above the reactants' complex. None is on the paths above.", "list": [{"between": ["intermediate 1", "an adduct"], "is_a_saddle": true, "energy_kJ_per_mol": 23.9, "changing_bonds_ang": ["O–H 1.26", "O–H 1.17"]}, {"between": ["the reactants' complex", "an adduct"], "is_a_saddle": true, "energy_kJ_per_mol": 59.9, "changing_bonds_ang": ["O–H 1.50", "Si–F 2.40", "O–H 1.43", "O–H 1.04", "O–H 1.06"]}, {"between": ["intermediate 2", "an adduct"], "is_a_saddle": true, "energy_kJ_per_mol": 68.8, "changing_bonds_ang": ["Si–Ge 3.11", "O–H 1.10", "O–H 1.34"]}]}, "starts_in_the_search": 9418, "series": ["Si(OH)₃ bound to a larger piece of Si or SiGe, in which what changes is the group that leaves", "Si(OH)₃–Ge(SiH₃)₃ with each etchant"], "structures_ang": {"the separate cluster": ["O 0.688 -0.786 2.591", "Si 1.306 -0.841 1.064", "O 1.676 -2.378 0.600", "O 2.798 -0.146 0.975", "Ge -0.322 0.211 -0.314", "Si -2.354 -1.042 -0.226", "Si -0.700 2.427 0.498", "Si 0.509 0.283 -2.552", "H 1.200 -1.163 3.326", "H 0.960 -3.030 0.549", "H 2.882 0.796 1.188", "H -2.115 -2.440 -0.671", "H -2.881 -1.069 1.163", "H -3.380 -0.432 -1.111", "H -1.266 2.380 1.871", "H -1.651 3.151 -0.385", "H 0.579 3.183 0.537", "H 0.765 -1.093 -3.050", "H 1.781 1.051 -2.602", "H -0.475 0.938 -3.451"], "the reactants' complex": ["O -2.340 -1.127 0.028", "Si -0.957 -0.689 0.788", "O 0.199 -1.868 0.698", "O -1.394 -0.537 2.361", "Ge -0.084 1.357 -0.078", "Si -1.763 3.053 0.047", "Si 0.593 1.122 -2.357", "Si 1.817 2.042 1.201", "F 0.749 -0.469 4.113", "O -1.923 -1.913 -2.564", "O 0.618 -2.750 -1.780", "O 2.134 -1.724 2.577", "H -2.274 -1.385 -0.925", "H 0.440 -2.207 -0.214", "H -0.693 -0.431 3.039", "H -2.218 3.231 1.452", "H -1.243 4.356 -0.444", "H -2.939 2.677 -0.782", "H 1.105 2.417 -2.880", "H -0.553 0.697 -3.205", "H 1.671 0.107 -2.486", "H 2.854 0.977 1.201", "H 2.415 3.276 0.626", "H 1.430 2.321 2.608", "H 1.383 -0.984 3.497", "H -1.962 -1.193 -3.215", "H -2.520 -2.598 -2.906", "H 1.301 -2.254 -2.257", "H -0.234 -2.480 -2.193", "H 1.517 -1.839 1.807", "H 2.871 -1.186 2.244"], "saddle 1": ["O -3.012 -0.313 1.622", "Si -1.367 -0.679 1.440", "O -0.991 -0.939 3.037", "O -1.595 -2.022 0.463", "Ge -0.501 1.276 0.389", "Si -1.949 3.130 0.833", "Si -0.481 1.011 -1.985", "Si 1.694 1.787 1.170", "F 0.746 -1.292 1.250", "O 3.412 -0.615 -1.933", "O -0.359 -2.837 -1.830", "O 1.854 -2.274 -0.631", "H -3.243 0.299 2.335", "H -0.056 -1.164 3.162", "H -2.534 -2.249 0.368", "H -1.353 4.407 0.355", "H -3.261 2.956 0.153", "H -2.209 3.266 2.292", "H -0.243 2.318 -2.656", "H -1.791 0.488 -2.455", "H 0.581 0.072 -2.426", "H 2.017 3.226 0.956", "H 1.801 1.516 2.628", "H 2.729 0.987 0.467", "H 1.389 -1.801 0.216", "H 3.740 0.062 -1.317", "H 2.890 -0.118 -2.584", "H -0.875 -2.560 -1.031", "H -0.530 -3.785 -1.933", "H 1.071 -2.543 -1.223", "H 2.426 -1.608 -1.131"], "intermediate 1": ["O 0.805 -0.986 -0.128", "Si 0.138 0.529 0.560", "O 0.153 -0.226 2.072", "O 1.520 1.383 0.070", "Ge -1.791 0.460 -0.881", "Si -3.625 1.700 0.011", "Si -2.488 -1.778 -1.343", "Si -1.201 1.454 -2.973", "F -0.499 1.989 1.293", "O 2.044 -1.843 3.177", "O 4.055 0.449 0.443", "O 2.951 -1.867 0.760", "H 2.019 -1.538 0.344", "H -0.190 0.349 2.773", "H 1.476 2.326 0.288", "H -4.866 1.508 -0.789", "H -3.922 1.276 1.407", "H -3.322 3.156 0.030", "H -3.768 -1.816 -2.101", "H -2.689 -2.542 -0.081", "H -1.464 -2.498 -2.148", "H -2.314 1.414 -3.959", "H -0.037 0.746 -3.573", "H -0.815 2.879 -2.783", "H 0.877 -0.976 -1.094", "H 1.285 -1.292 2.855", "H 1.654 -2.680 3.475", "H 4.575 0.554 -0.369", "H 3.174 0.864 0.252", "H 3.532 -1.036 0.661", "H 2.732 -1.957 1.751"], "saddle 2": ["O 0.341 0.044 1.753", "Si -0.759 0.960 0.894", "O -0.657 2.612 0.913", "O -1.779 0.193 -0.182", "Ge 1.177 1.000 -1.233", "Si 0.590 2.216 -3.222", "Si 3.330 1.949 -0.744", "Si 1.818 -1.118 -2.170", "F -1.878 0.907 2.113", "O -0.430 -1.905 3.444", "O -2.343 -3.119 2.395", "O -3.467 -1.751 0.630", "H 1.177 -0.156 1.308", "H -0.042 3.003 0.276", "H -1.426 0.028 -1.068", "H -0.657 1.675 -3.841", "H 1.623 2.212 -4.301", "H 0.314 3.652 -2.919", "H 4.005 1.222 0.372", "H 4.297 1.951 -1.882", "H 3.210 3.370 -0.301", "H 0.637 -1.848 -2.721", "H 2.816 -1.050 -3.280", "H 2.411 -2.015 -1.134", "H -2.809 -2.527 1.651", "H -0.135 -1.158 2.858", "H -0.693 -1.496 4.284", "H -1.534 -2.592 2.834", "H -1.989 -3.920 1.969", "H -4.268 -1.328 0.978", "H -2.878 -1.010 0.327"], "intermediate 2": ["O 0.638 -1.092 3.336", "Si 1.071 0.277 2.574", "O 1.881 0.045 1.176", "O -0.206 1.252 2.442", "Ge -0.451 -0.973 -1.035", "Si -1.637 -1.224 -3.112", "Si -2.371 -0.997 0.422", "Si 0.139 -3.284 -0.713", "F 2.187 0.911 3.540", "O -0.543 3.161 0.530", "O 3.142 2.008 -0.287", "O 0.853 2.047 -1.366", "H -0.195 -1.525 3.091", "H 1.337 -0.221 0.391", "H -0.284 1.954 1.750", "H -0.708 -1.451 -4.260", "H -2.407 0.009 -3.459", "H -2.627 -2.344 -3.168", "H -3.016 0.345 0.539", "H -3.472 -1.936 0.040", "H -1.999 -1.385 1.819", "H 0.675 -3.519 0.662", "H 1.221 -3.727 -1.646", "H -0.966 -4.278 -0.887", "H 0.288 2.538 -0.679", "H -1.487 3.268 0.324", "H -0.233 4.045 0.791", "H 3.865 1.678 -0.845", "H 2.933 1.281 0.342", "H 0.542 1.081 -1.314", "H 1.829 2.056 -0.997"], "saddle 3": ["O -0.205 1.649 2.473", "Si 1.041 0.643 2.640", "O 2.047 0.748 1.369", "O 0.588 -0.878 2.999", "Ge -0.676 -0.440 -1.404", "Si -1.778 -0.841 -3.499", "Si -2.560 -0.316 0.088", "Si 0.121 -2.640 -0.860", "F 1.849 1.070 3.967", "O 3.522 -1.302 0.638", "O -0.644 3.364 0.421", "O 1.231 1.945 -0.869", "H -0.324 2.282 1.722", "H 2.615 -0.040 1.105", "H 0.010 -1.357 2.385", "H -0.808 -1.137 -4.595", "H -2.561 0.348 -3.951", "H -2.739 -1.984 -3.477", "H -3.121 1.066 0.159", "H -3.706 -1.207 -0.267", "H -2.175 -0.680 1.484", "H 1.339 -3.010 -1.641", "H -0.864 -3.739 -1.090", "H 0.509 -2.730 0.579", "H 0.573 2.600 -0.504", "H 3.471 -1.425 -0.324", "H 3.165 -2.127 1.008", "H -1.540 3.250 0.063", "H -0.559 4.311 0.618", "H 0.513 1.013 -1.186", "H 1.662 1.564 -0.051"], "the products' complex": ["O -1.098 -2.239 0.062", "Si -2.533 -1.683 0.571", "O -2.972 -0.277 -0.103", "O -2.597 -1.631 2.186", "Ge 1.126 1.093 0.244", "Si 1.915 2.767 1.762", "Si 2.173 -0.989 0.774", "Si 1.658 1.765 -1.989", "F -3.662 -2.783 0.197", "O -0.893 0.023 3.433", "O -0.221 -1.769 -2.459", "O -1.852 0.464 -2.401", "H -0.777 -2.083 -0.861", "H -0.402 0.961 0.396", "H -1.966 -1.026 2.664", "H 3.389 2.904 1.628", "H 1.293 4.086 1.472", "H 1.603 2.400 3.169", "H 3.629 -0.761 0.978", "H 2.009 -1.982 -0.317", "H 1.610 -1.550 2.031", "H 0.795 2.893 -2.424", "H 3.075 2.213 -2.040", "H 1.494 0.640 -2.946", "H -0.832 0.820 2.882", "H -2.583 0.012 -0.977", "H 0.736 -1.615 -2.523", "H 0.001 -0.354 3.409", "H -0.412 -2.472 -3.101", "H -1.243 -0.293 -2.564", "H -2.462 0.468 -3.154"]}, "run_times": ["search by a learned potential (OrbMol-v2) plus a model of solvation (31 atoms): 1,148 s on 32 vCPUs (AMD EPYC).", "convergence of saddles, with the descents to their ends, by B3LYP-D4 in C-PCM water, in PySCF, 6 runs (31 atoms): 806 to 1,340 s each on 16 vCPUs (AMD EPYC, Intel Xeon).", "relaxation of the lowest candidates by B3LYP-D4 in C-PCM water, in PySCF, 5 runs (31 atoms): 647 to 796 s each on 16 vCPUs (AMD EPYC, Intel Xeon).", "vibrations by B3LYP-D4 in C-PCM water, in PySCF, 7 runs (31 atoms): 741 to 1,180 s each on 32 vCPUs (AMD EPYC, Intel Xeon).", "def2-TZVPD single points in PySCF, in four functionals in SMD water, and in ωB97M-V also in C-PCM and a vacuum, 10 runs (31 atoms): 716 to 1,024 s each on 8 vCPUs (AMD EPYC, Intel Xeon).", "search by a learned potential (OrbMol-v2) plus a model of solvation, 3 runs (11 to 20 atoms): 23 to 265 s each on 16 vCPUs (AMD EPYC).", "relaxation of the lowest candidates by B3LYP-D4 in C-PCM water, in PySCF (20 atoms): 352 s on 8 vCPUs (Intel Xeon).", "vibrations by B3LYP-D4 in C-PCM water, in PySCF, 2 runs (14 to 20 atoms): 105 to 428 s each on 16 vCPUs (AMD EPYC).", "relaxation of the lowest candidates by B3LYP-D4 in C-PCM water, in PySCF, 4 runs (2 to 14 atoms): 12 to 117 s each on 4 vCPUs (AMD EPYC).", "vibrations by B3LYP-D4 in C-PCM water, in PySCF, 3 runs (2 to 11 atoms): 7 to 113 s each on 4 vCPUs (AMD EPYC).", "search by a learned potential (OrbMol-v2) plus a model of solvation, 2 runs (2 to 8 atoms): 11 to 142 s each on 4 vCPUs (AMD EPYC).", "def2-TZVPD single points in PySCF, in four functionals in SMD water, and in ωB97M-V also in C-PCM and a vacuum, 5 runs (2 to 20 atoms): 11 to 483 s each on 4 vCPUs (AMD EPYC)."]}